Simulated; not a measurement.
{"formula": "YRh4ZnIn2", "space_group": "P4/mmm", "property": "relaxed structure and formation energy", "method": {"name": "r²SCAN", "program": "dft", "known_error": "On alloys and other crystals with few anions or none in our tests, it missed measured formation enthalpies by 0.05 eV per atom and volumes by 1.5% on average. Its competing phases and elements may have used one too. Put on one zero, their energies agreed within 0.13 meV per atom in nine of ten, but about one magnetic run in fifty ended in another state."}, "notes": ["A learned potential took the relaxation's first steps, and DFT finished it. No distortion of lower symmetry was looked for, except any that an order of spins or orbitals brings, so the crystal may be unstable against one.", "The hull is built from a list of measured and predicted phases of these elements, in the same method. Most of those were relaxed by a learned potential and then loosely by DFT, which in a few left the potential's cell as it was.", "In our tests the cohesive energies of 22 transition metals missed by 0.4 eV per atom on average, and a compound carries its elements' errors in proportion.", "The states at the Fermi level are averaged over about 0.1 eV.", "A label such as In1 counts that element's sites, in the structure's order.", "Our list of phases has no other structure of this formula, so none was compared."], "values": {"formation_energy_eV_per_atom": -0.659, "energy_above_hull_meV_per_atom": 0, "cohesive_energy_eV_per_atom": 4.68, "band_gap_eV": 0.0, "states_at_fermi_level_per_eV_per_atom": 0.17, "unenhanced_sommerfeld_coefficient_mJ_per_K2_per_mol_of_atoms": 0.41, "density_g_per_cm3": 10.07, "volume_Å3_per_atom": 16.39, "magnetic_order": "none", "dimensions_of_bonding": 3, "is_polar": false, "nearest_neighbours_Å": {"Rh–In": 2.71, "Rh–Zn": 2.71, "Y–Rh": 2.84}, "neighbours": {"Y": "8 Rh at 2.84 Å and 6 In (4 at 3.19 and 2 at 3.23 Å)", "Rh": "2 Zn at 2.71 Å, 4 In (2 at 2.71 and 2 at 2.84 Å), 2 Y at 2.84 Å and 5 Rh (1 at 2.99 and 4 at 3.19 Å)", "Zn": "8 Rh at 2.71 Å and 6 In (4 at 3.19 and 2 at 3.23 Å)", "In1": "8 Rh at 2.71 Å, 4 Zn at 3.19 Å and 2 Y at 3.23 Å", "In2": "8 Rh at 2.84 Å, 4 Y at 3.19 Å and 2 Zn at 3.23 Å"}, "lowest_mixture_of_other_formulas": [{"formula": "YRh2In", "space_group": "Fm-3m", "share_of_atoms": 0.5, "formation_energy_eV_per_atom": -0.81, "structure_is_from": "the Materials Project"}, {"formula": "Rh2ZnIn", "space_group": "Fm-3m", "share_of_atoms": 0.5, "formation_energy_eV_per_atom": -0.507, "structure_is_from": "the Materials Project"}], "energy_above_that_mixture_meV_per_atom": -1}, "structure": {"cell": {"a": 4.506, "c": 6.458}, "sites": [["Y", "1a", 0, 0, 0], ["Rh", "4i", 0, 0.5, 0.2682], ["Zn", "1d", 0.5, 0.5, 0.5], ["In", "1b", 0, 0, 0.5], ["In", "1c", 0.5, 0.5, 0]], "relaxed_in": "r²SCAN", "before_relaxation": {"source": "a calculated one from the Open Quantum Materials Database", "space_group": "P4/mmm", "cell": {"a": 4.553, "c": 6.527}, "sites": [["Y", "1a", 0, 0, 0], ["Rh", "4i", 0, 0.5, 0.2683], ["Zn", "1d", 0.5, 0.5, 0.5], ["In", "1b", 0, 0, 0.5], ["In", "1c", 0.5, 0.5, 0]]}}, "notes_on_the_results": {"notes": ["The formation energy is relative to hcp Y (ferromagnetic in r²SCAN, unlike the real metal; the moments lower it by about 40 meV per atom), fcc Rh, hcp Zn and tetragonal In.", "No lower state came from starting with parallel spins."]}, "run_times": {"relaxation_and_ground_state": ["The learned potential PET-MAD, first guess at the structure, which DFT may not use (8 atoms): 10 s on 4 vCPUs (AMD EPYC).", "r²SCAN single point, 5 runs (8 atoms): from 12 s (64 k-points, spin-polarised) to 22 s (640 k-points) on 4 vCPUs (AMD EPYC), summing to 77 s.", "r²SCAN relaxation (8 atoms, 256 k-points, 4 steps): 20 s on 4 vCPUs (AMD EPYC).", "r²SCAN single point with band energies (8 atoms, 360 k-points, bands at 160 k-points): 15 s on 4 vCPUs (AMD EPYC).", "Together these used 8.1 vCPU-minutes."]}}